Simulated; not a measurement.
{"formula": "Ba2BiSbO6", "space_group": "R-3", "property": "lattice thermal conductivity", "of": {"temperature_K": 600}, "method": {"name": "the phonons' Boltzmann equation by relaxation times, with three-phonon and isotope scattering, and wave-like tunnelling between branches, on forces from r²SCAN", "program": "The DFT code and phono3py 4.13, with our own scripts for the force constants", "known_error": "In our tests near 300 K, some in PBEsol, crystals that were too anharmonic for this method or had imaginary modes came out at 0.3 to 4 times the measured value."}, "notes": ["Wavevectors q are in the reciprocal axes of the conventional cell.", "The vibrations are calculated without spin–orbit coupling, which can shift them with such heavy atoms.", "The remaining notes are on the crystal's structure and ground state.", "With spin–orbit coupling a gap in r²SCAN is usually too narrow, so it needn't be nearer the real one than the gap without."], "caution": "Some of these results are doubtful; see the notes after them.", "structure": {"cell": {"a": 6.08, "c": 14.73}, "sites": [["Ba", "6c", 0, 0, 0.251], ["Bi", "3a", 0, 0, 0], ["Sb", "3b", 0, 0, 0.5], ["O", "18f", 0.027, 0.4679, 0.2448]], "relaxed_in": "r²SCAN", "starting_structure": "a measured one from the Crystallography Open Database"}, "values": {"conductivity_W_per_m_K": null}, "ground_state": {"method": "r²SCAN", "program": "dft", "energy_above_hull_meV_per_atom": 0, "magnetic_order": "none"}, "notes_on_the_results": {"notes": ["The conductivity isn't settled, since the fitted force constants give imaginary phonons, among them one of 21i cm⁻¹ at q = (1/9, 0, 0) (in the Brillouin zone of R-3), with 62% of its kinetic energy on O, 21% on Ba and 11% on Bi, so the crystal may be unstable at 0 K in this method, though the error from the fit or the k-points can be as large in a soft mode.", "With the imaginary modes simply left out, phono3py gives 1.1 W/(m K) at 600 K, as a mean over directions, with principal values from 1.0 to 1.1. That is by relaxation times and tunnelling, and without four-phonon scattering. It may be far off, and counts as no value. In our test in DFT, five real crystals with modes of up to 110i cm⁻¹ came out at 0.3 to 1.9 times their measured conductivities.", "A separate calculation of its harmonic spectrum, by frozen waves, found no imaginary mode at its own wavevectors.", "The remaining notes are on the crystal's structure and ground state.", "Without spin–orbit coupling, a wide gap in r²SCAN of an oxide of Bi is typically within about 10% of the measured edge of absorption."]}, "run_times": {"this_property": ["Drawing of randomly displaced supercells: 1 s on 4 vCPUs (AMD EPYC).", "r²SCAN single point, 124 runs: from 8 s (30 atoms, 4 k-points) to 28 s (40 atoms, 2×2×2 k-mesh) on 4 vCPUs (AMD EPYC), summing to 34 min.", "r²SCAN single point, 22 runs (50 atoms): from 7 s to 14 s (both of those: 2×2×2 k-mesh) on 16 vCPUs (AMD EPYC), summing to 4.0 min.", "r²SCAN DFPT permittivity and Born charges with their ground state (10 atoms, 4×4×4 k-mesh, further k-points of its own for the field's response): 25 s on 16 vCPUs (AMD EPYC).", "phono3py, harmonic phonons, after a fit of force constants to given forces (10 atoms, 1,215 q-points): 39 s on 16 vCPUs (AMD EPYC).", "phono3py, phonon Boltzmann transport by relaxation times with three-phonon scattering, after a fit of force constants to given forces (10 atoms, 1,215 q-points): 4.2 min on 16 vCPUs (AMD EPYC).", "Together these used 4.7 vCPU-hours."]}}